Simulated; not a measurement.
{"formula": "ScZrCu6", "space_group": "Pmm2", "property": "plasma frequency and Fermi velocity", "method": {"name": "r²SCAN", "program": "The DFT code and BoltzTraP2 26.3.1", "known_error": "In our tests on 28 metals, its plasma frequencies missed the measured ones by 13% in the median and were mostly too high, most of all in the magnets Fe and FeSn, at 1.7 and 2.6 times the measured."}, "notes": ["BoltzTraP2 interpolated the bands from 2057 irreducible k-points. The sums over the Fermi surface are at 300 K, without spin–orbit coupling. The plasma frequency is Drude's, unscreened. All electrons are taken to have one mean free path λ, which isn't calculated. Correlations that make electrons heavier are left out."], "structure": {"cell": {"a": 4.417, "b": 5.541, "c": 4.589}, "sites": [["Sc", "1a", 0, 0, 0], ["Zr", "1d", 0.5, 0.5, 0.3025], ["Cu", "1b", 0, 0.5, 0.9528], ["Cu", "1c", 0.5, 0, 0.3442], ["Cu", "2g", 0, 0.2539, 0.4934], ["Cu", "2h", 0.5, 0.2409, 0.8069]], "relaxed_in": "r²SCAN", "starting_structure": "a calculated one from the Open Quantum Materials Database"}, "values": {"plasma_frequency_eV": 4.07, "rms_fermi_velocity_1e5_m_per_s": 4.41, "resistivity_times_mean_free_path_1e-16_ohm_m2": 14.0, "lowest_plasma_frequency_eV": 3.56, "highest_plasma_frequency_eV": 4.79, "resistivity_times_mean_free_path_along_best_axis_1e-16_ohm_m2": 10.4, "resistivity_times_mean_free_path_along_worst_axis_1e-16_ohm_m2": 18.8}, "ground_state": {"method": "r²SCAN", "program": "dft", "energy_above_hull_meV_per_atom": 41, "magnetic_order": "none"}, "notes_on_the_results": {"notes": ["The plasma frequency is 4.79 eV along b, 3.75 along c and 3.56 along a, with a root mean square of 4.07. On their own k-mesh, these sums have 0.46 states per eV and atom at the Fermi level.", "The resistivity times λ is 10.4 × 10⁻¹⁶ Ω m² along b, 15.4 along c and 18.8 along a, with a harmonic mean of 14.0."]}, "run_times": {"this_property": ["r²SCAN single point with band energies (8 atoms, 360 k-points, bands at 120 k-points): 28 s on 4 vCPUs (AMD EPYC).", "r²SCAN single point with band energies, 7 runs (8 atoms, 360 k-points): from 16 s (bands at 308 k-points) to 27 s (bands at 768 k-points) on 16 vCPUs (AMD EPYC), summing to 2.4 min.", "BoltzTraP2, band interpolation and Boltzmann transport, 4 runs (8 atoms): from 4 s (5 bands, 120 irreducible k-points) to 24 s (6 bands, 2,057 irreducible k-points) on 4 vCPUs (AMD EPYC), summing to 39 s.", "Together these used 43 vCPU-minutes."]}}